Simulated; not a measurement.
{"formula": "Ba2Ti6O11N2", "space_group": "Cm", "property": "orbital make-up of the electronic states", "method": {"name": "r²SCAN, with Löwdin's projections of the states", "program": "our DFT code", "known_error": "In our tests on 61 crystals, our DFT code and VASP agreed within 0.05 eV on a centre and 1 point on a share nine times in ten, but another choice of orbitals often changes a share by 10 to 60% of itself, and typically moves a centre by 0.1 eV, or by 0.3 for an early metal's d and 0.7 for a metal's p."}, "notes": ["Our DFT code projects the states on free atoms' orbitals, made orthogonal by Löwdin's method, and our own script averages over energy, so counts and shares are approximate.", "A shell's centre is the mean energy of the middle 80% of its filled states, over all its element's atoms, and its marks are the means around their 10% and 90% points. Its count includes its share of the bonds, so a formally empty shell has one too.", "What a shell has below the lowest energy that is counted, as in the 2s bands of N, O and F, is left out, so its count can be short.", "Energies are from the valence-band top, and states are counted down to −12 eV, or −17 for Ba 5p. A shell may have gaps between its marks, so its centre is a mean and needn't be a level. Weight in a distant band can pull a mark far out, and the centre too.", "The shares of the highest filled and the lowest empty state are means over any states that are degenerate with them. Those within 0.3 eV can differ, since a flatter band nearby can outweigh that state.", "The rest of the states lies in shells that aren't named, such as most elements' outer s, or in no orbital, as between the atoms. Most metals' empty p shells aren't projected on, so their neighbours' counts and shares take in part of that weight.", "The empty d shell of Ba is projected on for the shares, and not for the counts.", "The d shell of Ba is wide enough to take in part of the neighbours' states, so its weight in the filled states can be too high.", "These states are calculated without spin–orbit coupling, which would split Ba 5p.", "The remaining notes are on the crystal's structure and ground state.", "The gap in r²SCAN is typically 20 to 30% too narrow, by our tests."], "caution": "The crystal's structure or ground state is in some doubt; see the notes after the results.", "structure": {"cell": {"a": 15.214, "b": 3.919, "c": 9.119, "beta": 98.45}, "sites": [["Ba", "2a", 0, 0, 0], ["Ba", "2a", 0.0974, 0, 0.5403], ["Ti", "2a", 0.3085, 0, 0.0151], ["Ti", "2a", 0.3785, 0, 0.3369], ["Ti", "2a", 0.4211, 0, 0.6752], ["Ti", "2a", 0.667, 0, 0.8641], ["Ti", "2a", 0.722, 0, 0.2099], ["Ti", "2a", 0.7895, 0, 0.542], ["O", "2a", 0.1873, 0, 0.8837], ["O", "2a", 0.3875, 0, 0.8642], ["O", "2a", 0.4216, 0, 0.1554], ["O", "2a", 0.4787, 0, 0.4783], ["O", "2a", 0.5533, 0, 0.7723], ["O", "2a", 0.6242, 0, 0.0649], ["O", "2a", 0.6819, 0, 0.3907], ["O", "2a", 0.7164, 0, 0.6852], ["O", "2a", 0.7918, 0, 0.0083], ["O", "2a", 0.8513, 0, 0.3455], ["O", "2a", 0.9155, 0, 0.6645], ["N", "2a", 0.2546, 0, 0.197], ["N", "2a", 0.312, 0, 0.5362]], "relaxed_in": "r²SCAN", "starting_structure": "a calculated one from the Alexandria database"}, "values": {"filled_shells": {"Ba 5p": {"electrons_per_atom": 5.9, "centre_eV": -10.96, "lower_mark_eV": -11.1, "upper_mark_eV": -9.9}, "Ti 3d": {"electrons_per_atom": 2.0, "centre_eV": -3.31, "lower_mark_eV": -4.7, "upper_mark_eV": -1.3}, "O 2p": {"electrons_per_atom": 5.0, "centre_eV": -2.81, "lower_mark_eV": -4.5, "upper_mark_eV": -1.1}, "N 2p": {"electrons_per_atom": 4.1, "centre_eV": -1.67, "lower_mark_eV": -4.1, "upper_mark_eV": -0.2}}, "shares_within_0.3_eV_of_the_valence_band_top_percent": {"N 2p": 50, "O 2p": 37, "Ti 3d": 8, "Ba 5d": 1, "the rest": 3}, "shares_within_0.3_eV_of_the_conduction_band_bottom_percent": {"Ti 3d": 88, "O 2p": 8, "N 2p": 2, "Ba 5d": 1, "the rest": 1}, "shares_of_the_highest_filled_state_percent": {"N 2p": 49, "O 2p": 41, "Ti 3d": 6, "Ba 5d": 1, "the rest": 3}, "shares_of_the_lowest_empty_state_percent": {"Ti 3d": 90, "O 2p": 8, "N 2p": 1, "Ba 5d": 1, "the rest": 1}}, "ground_state": {"method": "r²SCAN", "program": "our DFT code", "energy_above_hull_meV_per_atom": 16, "magnetic_order": "none"}, "notes_on_the_results": {"notes": ["The highest energy at which Ba 5p holds most of the states is −10.65 eV, and the next band begins 5.25 eV above that.", "The remaining notes are on the crystal's structure and ground state.", "Learned potentials relaxed some other structures of this formula and put them higher, and DFT didn't calculate them, so one may still be lower."]}, "run_times": {"this_property": ["Our DFT code, r²SCAN single point with density of states, 2 runs (21 atoms, 147 k-points, 1,350-point k-mesh for the density of states): 2.2 to 3.0 min each on 16 vCPUs (AMD EPYC).", "Of these, the runs added for the analysis of the shells (methods run: r²SCAN) used 36 vCPU-minutes.", "Of these, the runs added for the analysis of the band edges (methods run: r²SCAN) used 47 vCPU-minutes.", "A calculation may also rest on runs that weren't added for it."]}}